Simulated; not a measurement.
{"formula": "CuGaCl4", "space_group": "P-42c", "property": "lattice thermal conductivity", "of": {"temperature_K": 300}, "method": {"name": "the phonons' Boltzmann equation with three-phonon, four-phonon and isotope scattering, and wave-like tunnelling between branches, on forces from r²SCAN", "program": "The DFT code, phono3py 4.13 and FourPhonon 1.3, with our own scripts for the force constants", "known_error": "In our tests near 300 K, some in PBEsol, crystals that were too anharmonic for this method or had imaginary modes came out at 0.3 to 4 times the measured value."}, "notes": ["Wavevectors q are in the reciprocal axes of the conventional cell.", "The remaining notes are on the crystal's structure and ground state.", "r²SCAN puts Cu's and Ag's filled d levels too high, so such a compound's gap is typically 1 to 2 eV too narrow, and can close."], "caution": "Some of these results are doubtful; see the notes after them.", "structure": {"cell": {"a": 5.43, "c": 10.141}, "sites": [["Cu", "2e", 0, 0, 0], ["Ga", "2b", 0.5, 0, 0.25], ["Cl", "8n", 0.2358, 0.2665, 0.6261]], "relaxed_in": "r²SCAN", "starting_structure": "a measured one from the Crystallography Open Database"}, "values": {"conductivity_W_per_m_K": null}, "ground_state": {"method": "r²SCAN", "program": "dft", "energy_above_hull_meV_per_atom": 0, "magnetic_order": "none"}, "notes_on_the_results": {"notes": ["The conductivity isn't settled, since at 300 K the calculated widths of its phonons are on average 8.8% of their frequencies, and we trust this perturbation theory only up to 8%. Without four-phonon scattering, whose calculated rates are unsure once they are so high, the mean width would be 4.0%. The fitted force constants give no imaginary phonon.", "The solution itself came to 0.58 W/(m K), as a mean over directions. That and the figures below may be far off, and count as no values. In our tests, crystals that were too anharmonic mostly came out at 0.4 to 0.9 times their measured conductivities, but CuI at 4 times. The force constants were fitted to the forces in 118 randomly displaced supercells, with Born charges found by perturbation theory with r²SCAN.", "By direction, the solution came to 0.48 W/(m K) in the plane of a and b, and 0.79 along c.", "The heat capacity is 1.54 MJ/(m³ K). In displacements as large as classical thermal motion's, the cubic forces are 24% of the harmonic ones. The strongest bonds set that figure, which says little of a loosely held atom. Over all the modes, most of which carry little heat, the phonons' widths are on average 8.8% of their frequencies, and would be 4.0% without four-phonon scattering. Four-phonon collisions make 29% of the scattering of those that carry the heat.", "Half of the heat is carried by phonons below 24 cm⁻¹, and nine tenths below 48, in a spectrum that reaches 383 and whose widest gap runs from 228 to 325. Half is carried by free paths of over 12 nm, in modes that hold 0.77% of the heat capacity. Half is carried by phonons that are faster than 1.5 km/s, and half by those that live longer than 7.1 ps. These medians follow whichever modes still carry the heat, so more scattering can raise them.", "By frequency, in steps of 10 cm⁻¹ from zero, the shares of the heat are 6, 32, 26, 17, 10, 3 and 1%, with 4% above 70. By branch, counted from the lowest at each wavevector, the first 6 carry 28, 24, 32, 5, 4 and 1%, and the other 30 together 6%.", "These are the 8 modes with the largest shares of the heat on this mesh of 847 wavevectors, each with its number of equivalent wavevectors, its frequency, speed and lifetime, and their joint share: branch 3 at q = (1/11, 0, 1/7), ×8, 22 cm⁻¹, 3.0 km/s, 10 ps, 4.2%; branch 3 at q = (0, 0, 1/7), ×2, 14 cm⁻¹, 3.0 km/s, 39 ps, 4.1%; branch 3 at q = (1/11, 0, 0), ×4, 14 cm⁻¹, 2.5 km/s, 22 ps, 3.9%; branch 3 at q = (1/11, 1/11, 1/7), ×8, 28 cm⁻¹, 2.8 km/s, 7.3 ps, 2.4%; branch 1 at q = (1/11, 0, 1/7), ×8, 9 cm⁻¹, 1.2 km/s, 37 ps, 2.4%; branch 2 at q = (1/11, 0, 1/7), ×8, 13 cm⁻¹, 1.8 km/s, 16 ps, 2.3%; branch 2 at q = (1/11, 0, 0), ×4, 11 cm⁻¹, 1.9 km/s, 22 ps, 2.3%; branch 1 at q = (1/11, 1/11, 1/7), ×8, 11 cm⁻¹, 1.5 km/s, 23 ps, 2.1%. The modes nearest Γ also stand for the longer waves that the mesh misses, so their shares, and those of the lowest frequencies, depend on the mesh. The four-phonon rates are sampled at random, so the lifetime and share of a mode that is scattered mostly that way can be far off.", "It would be 42% higher without four-phonon scattering, the same with one isotope of each element, and 1% lower by relaxation times, which treat every collision as resisting the flow. Tunnelling between modes gives 24% of it, or 0.14 W/(m K), which is left out of the shares of the heat above. Our own correction for the longest sound waves, which phono3py's mesh samples poorly, gives 9% of the conductivity. In grains of 100 nm, whose walls scatter every phonon, it is 0.51 W/(m K), or 88% as much. That includes 0.14 W/(m K) of tunnelling, which was calculated again with the walls' scattering added to the modes' widths. Of the heat in those grains, tunnelling aside, half is carried below 28 cm⁻¹ and nine tenths below 51, and the lowest three branches carry 82%. With tunnelling, the conductivity within such a grain is 0.42 W/(m K) along a, 0.42 along b and 0.68 along c. Tunnelling isn't calculated again for the mean values without four-phonon scattering and with one isotope of each element, but is held at 0.14 W/(m K).", "By the fitted force constants, the lowest optical mode at Γ is 51 cm⁻¹, moving the atoms mostly perpendicular to c, with 52% of its kinetic energy on Cu, 33% on Cl and 15% on Ga; and the lowest mode of the waves that double the cell, at Z, is 26 cm⁻¹, moving the atoms mostly perpendicular to c, with 48% of its kinetic energy on Cl, 32% on Cu and 20% on Ga. Under 40 cm⁻¹ the fit can be off by tens of cm⁻¹, and can hide a weak instability. A mode can be low because its atoms are heavy, so these shares needn't show which atom is held most loosely.", "At 300 K its phonons are strongly damped. Heat then also shifts their frequencies, which is left out, and can change the value by a third or more.", "A separate calculation of its harmonic spectrum, by frozen waves, found no imaginary mode at its own wavevectors."]}, "run_times": {"this_property": ["Drawing of randomly displaced supercells: 1 s on 4 vCPUs (AMD EPYC).", "r²SCAN single point, 72 runs: from 15 s (36 atoms, 4 k-points) to 30 s (48 atoms, 4 k-points) on 4 vCPUs (AMD EPYC), summing to 28 min.", "r²SCAN single point, 50 runs: from 9 s (60 atoms, 4 k-points) to 21 s (60 atoms, 2×2×2 k-mesh) on 16 vCPUs (AMD EPYC), summing to 11 min.", "r²SCAN DFPT permittivity and Born charges with their ground state (12 atoms, 75 k-points, further k-points of its own for the field's response): 15 s on 16 vCPUs (AMD EPYC).", "phono3py and FourPhonon, phonon Boltzmann transport with three-phonon scattering and randomly sampled four-phonon processes, after a fit of force constants to given forces (12 atoms, 847 three-phonon q-points): 3.4 min on 16 vCPUs (AMD EPYC).", "Together these used 5.7 vCPU-hours."]}}